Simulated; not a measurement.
{"film": "amorphous La₂Hf₂O₇", "guest": "Co", "method": "Plane-wave PAW DFT in our DFT code, at Γ, in fixed periodic cells with one added atom of the guest. Many starts were proposed by a learned potential, and r²SCAN found every structure here, with a cutoff of 330 eV, coarse grids and a held total spin. Energies are single points at those structures, with a free spin and the program's search for lower electronic states, in r²SCAN, r²SCAN+rVV10 and PBEsol at 570 eV, and in HSE06 and DD-PBE0 at 510 eV. (The cutoffs are smooth, and the program's warnings quote their upper ends, 10% higher.) Another method may prefer another site, spin or path than r²SCAN's. DD-PBE0 is PBE0 with 1/ε∞ of exact exchange, here 0.24. A full shell with a wide gap was tested for a magnetic state only in r²SCAN. There is no spin–orbit coupling, and no thermal or zero-point term. A cell's highest filled and lowest empty Kohn–Sham levels are given where they lie at the guest, shifted for its images, which can put them outside the gap.", "cells": "The film is modelled by 6 periodic cells, with no surface, which were chosen from 8 for a low energy and a wide gap. First the learned potential PET-MAD-S 1.6 quenched them from the melt at a median rate of about 80 K/ps, with springs to keep hot anions from pairing. r²SCAN, in an earlier build of our DFT code, then aged each by keeping whichever of over 100 local disturbances lowered it, and r²SCAN+rVV10 relaxed it to zero stress. This record uses 2 of them.", "check_against_measurements": "We found no measured energy of solution or charge level to check these against. Ten ions' bonds in silica, two silicate glasses and As₂Se₃ were a mean of 3.7% from those in X-ray absorption, and mostly too long, which missed our mark of 3%. The measured ions have compensating charges nearby, which these lack, and six are in a glass of another composition.", "known_errors": "Cells scatter by a median 0.14 eV, and in 10 trials another seed's first search moved the stablest energy by a mean of 0.15 eV (each about 6% of a typical one), and at worst by 0.65 eV. In cells four times as large, 9 energies at charge +1 moved by a mean of 0.02 eV (about 1%), 16 at +2 by 0.10 eV (2%), and 10 at higher charges by 0.25 eV (5%), and at worst by 0.53 eV. About a tenth of charged sites have a potential that is centred away from the guest, and can be further off. VASP's r²SCAN, at the same structures, differed from 21 energies of solution by a mean of 0.04 eV (1.5%). A search twice as hard found a site over 0.1 eV lower for 16 of 81 charges, and ended that much higher for 3. Real films have rarer and deeper sites, and other defects, than a few small cells do, and their density may differ.", "film_alone": {"atoms_in_a_cell": {"Hf": 20, "La": 20, "O": 70}, "density_g_per_cm3": 7.73, "r²SCAN_permittivity_at_Γ_as_a_median_of_three_cells": {"static": 21.91, "optical": 4.13}, "gap_at_Γ_eV": {"r²SCAN": 4.1, "r²SCAN+rVV10": 4.03, "PBEsol": 3.6, "HSE06": 5.19, "DD-PBE0": 5.84}}, "definitions": "An energy of solution is that of moving one atom from its own crystal (ferromagnetic hcp Co, relaxed in each semilocal method on a dense mesh), or from the vacuum, to the lowest site found in a cell. Any electrons go to or from the middle of that method's gap. A real contact sets another Fermi level, and each eV higher adds the charge × 1 eV, so a negative energy needn't mean that the metal dissolves. A charge is the whole cell's, and needn't be the guest's oxidation state. Its images are corrected by Kumagai and Oba's scheme. Charges from −1 to +3 were tried. A learned potential relaxed over 100 starts in a cell, in its voids and its bonds, and at each charge r²SCAN relaxed the lowest few and some others. In cell 1 r²SCAN also started from low sites found there for Cu and Ir. In cell 2 r²SCAN also started from low sites found there for Mo, Ni and Ru. The guest replaces no atom, so a slow reaction with the film could end lower. A charge has values only if r²SCAN leaves no loose electron, hole or spin in the film in at least half of the cells, though the film's own bonds may take up or give a pair of electrons. A level under 0 or over the gap lies in a band. Two of the film's atoms count as bonded up to 0.33 Å over their covalent radii's sum, unless both are Si, Ge, B or P and they share two or more N, O or C neighbours. A bond is listed as broken or made only if their distance also changes by over 0.5 Å, and a metal's contacts with metals, Si or Ge aren't listed.", "stablest_charge_at_mid-gap": {"r²SCAN": "+2", "r²SCAN+rVV10": "+2", "PBEsol": "+2", "HSE06": "+2", "DD-PBE0": "+2"}, "references'_moments_μB": {"the_free_atom": 3.0, "an_atom_of_its_crystal": {"r²SCAN": 1.8, "r²SCAN+rVV10": 1.7, "PBEsol": 1.6}}, "mean_charge_levels_over_the_valence_edge_eV": {"r²SCAN": {"+3/+2": 1.03, "+2/+1": 2.39, "+1/0": 3.24, "0/−1": 3.35}, "r²SCAN+rVV10": {"+3/+2": 1.03, "+2/+1": 2.36, "+1/0": 3.25, "0/−1": 3.32}, "PBEsol": {"+3/+2": 0.99, "+2/+1": 2.01, "+1/0": 2.24, "0/−1": 2.67}, "HSE06": {"+3/+2": 1.41, "+2/+1": 3.48, "+1/0": 4.13, "0/−1": 4.54}, "DD-PBE0": {"+3/+2": 1.75, "+2/+1": 3.78, "+1/0": 4.45, "0/−1": 4.85}}, "methods_agree_on": {"the_stablest_charge": true, "the_sign_from_its_crystal": true, "the_sign_from_the_free_atom": true}, "by_charge": {"−1": {"mean_from_its_crystal_eV": {"r²SCAN": 3.56, "r²SCAN+rVV10": 3.48, "PBEsol": 3.1}, "mean_from_the_free_atom_eV": {"r²SCAN": -1.06, "r²SCAN+rVV10": -1.42, "PBEsol": -2.72, "HSE06": 0.65, "DD-PBE0": 0.56}, "r²SCAN_lowest_sites": {"cell 1": {"from_its_crystal_eV": 3.69, "charge_correction_in_that_eV": 0.07, "film's_bonds_changed": "none", "neighbours_Å": "O 1.81, O 1.98, La 2.58", "guest's_Bader_charge_e": -0.15, "cell's_moment_μB": 0, "highest_filled_level": {"over_the_film's_valence_edge_eV": 2.86, "share_on_the_guest": 0.81}, "atoms_within_3.6_Å_of_the_guest_xyz": "O 1.21 1.18 0.66; O -1.55 -1.08 -0.60; La 0.48 -1.29 -2.18; O -1.55 2.35 -0.48; Hf 2.88 0.17 0.08; Hf -2.47 0.64 -1.42; La -2.04 -1.40 1.80; O -1.47 0.70 2.67; O -1.27 0.68 -2.94; Hf -2.15 2.20 1.51; La 0.83 1.48 3.10; La 0.84 3.44 -0.25; O 2.91 -1.34 -1.59"}, "cell 2": {"charge_correction_in_that_eV": 0.12, "film's_bonds_changed": {"broken": {"Hf–O": 1, "La–O": 2}, "made": {"La–O": 2}}, "neighbours_Å": "O 1.92, O 1.95, O 2.08, Hf 2.72", "guest's_Bader_charge_e": -0.17, "cell's_moment_μB": 0, "highest_filled_level": {"over_the_film's_valence_edge_eV": 2.43, "share_on_the_guest": 0.79}, "atoms_within_3.6_Å_of_the_guest_xyz": "O 0.85 0.53 -1.64; O -0.65 -1.00 1.54; O -1.23 -1.37 -0.97; Hf 2.23 1.51 -0.40; Hf -0.78 1.97 1.71; Hf -2.55 -0.91 0.71; La 1.61 -0.79 2.26; Hf -0.12 -1.10 -2.69; O -2.72 1.09 1.34; O -1.42 2.92 -0.11; O 3.25 -0.04 0.45; O 0.71 1.31 3.00; La -0.24 -3.32 0.43; O -1.52 0.32 -3.23"}}}, "0": {"mean_from_its_crystal_eV": {"r²SCAN": 2.26, "r²SCAN+rVV10": 2.16, "PBEsol": 2.23}, "mean_from_the_free_atom_eV": {"r²SCAN": -2.36, "r²SCAN+rVV10": -2.73, "PBEsol": -3.59, "HSE06": -1.3, "DD-PBE0": -1.37}, "r²SCAN_lowest_sites": {"cell 1": {"from_its_crystal_eV": 2.31, "film's_bonds_changed": "none", "neighbours_Å": "O 1.80, O 1.90, La 2.78", "guest's_Bader_charge_e": 0.2, "cell's_moment_μB": 1.0, "guest's_Hirshfeld_moment_μB": 1.15, "highest_filled_level": {"over_the_film's_valence_edge_eV": 2.29, "share_on_the_guest": 0.77}, "lowest_empty_level": {"over_the_film's_valence_edge_eV": 3.89, "share_on_the_guest": 0.65}}, "cell 2": {"film's_bonds_changed": {"broken": {"Hf–O": 1, "La–O": 7}, "made": {"Hf–O": 2, "La–O": 5}}, "neighbours_Å": "O 1.78, O 1.84", "guest's_Bader_charge_e": 0.23, "cell's_moment_μB": 1.0, "guest's_Hirshfeld_moment_μB": 1.1, "highest_filled_level": {"over_the_film's_valence_edge_eV": 2.34, "share_on_the_guest": 0.79}, "lowest_empty_level": {"over_the_film's_valence_edge_eV": 3.97, "share_on_the_guest": 0.6}}}}, "+1": {"mean_from_its_crystal_eV": {"r²SCAN": 1.07, "r²SCAN+rVV10": 0.93, "PBEsol": 1.79}, "mean_from_the_free_atom_eV": {"r²SCAN": -3.55, "r²SCAN+rVV10": -3.96, "PBEsol": -4.03, "HSE06": -2.83, "DD-PBE0": -2.9}, "r²SCAN_lowest_sites": {"cell 1": {"from_its_crystal_eV": 1.17, "charge_correction_in_that_eV": 0.08, "film's_bonds_changed": "none", "neighbours_Å": "O 1.86, O 1.98, O 2.10", "guest's_Bader_charge_e": 0.73, "cell's_moment_μB": 2.0, "guest's_Hirshfeld_moment_μB": 1.88, "highest_filled_level": {"over_the_film's_valence_edge_eV": 1.77, "share_on_the_guest": 0.77}, "lowest_empty_level": {"over_the_film's_valence_edge_eV": 3.82, "share_on_the_guest": 0.69}}, "cell 2": {"charge_correction_in_that_eV": 0.02, "film's_bonds_changed": {"broken": {"Hf–O": 2, "La–O": 17}, "made": {"Hf–O": 1, "La–O": 16}}, "neighbours_Å": "O 1.87, O 1.99, O 2.18, La 3.31", "guest's_Bader_charge_e": 0.7, "cell's_moment_μB": 2.0, "guest's_Hirshfeld_moment_μB": 1.91, "highest_filled_level": {"over_the_film's_valence_edge_eV": 2.1, "share_on_the_guest": 0.8}}}}, "+3": {"mean_from_its_crystal_eV": {"r²SCAN": 1.76, "r²SCAN+rVV10": 1.57, "PBEsol": 2.38}, "mean_from_the_free_atom_eV": {"r²SCAN": -2.86, "r²SCAN+rVV10": -3.32, "PBEsol": -3.44, "HSE06": -2.54, "DD-PBE0": -2.58}, "r²SCAN_lowest_sites": {"cell 1": {"from_its_crystal_eV": 1.32, "charge_correction_in_that_eV": 0.56, "film's_bonds_changed": {"broken": {"Hf–O": 1, "La–O": 2}, "made": {"La–O": 2}}, "neighbours_Å": "O 1.78, O 1.80, O 1.91, O 1.92", "guest's_Bader_charge_e": 1.5, "cell's_moment_μB": 4.0, "guest's_Hirshfeld_moment_μB": 2.87, "highest_filled_level": {"over_the_film's_valence_edge_eV": 0.27, "share_on_the_guest": 0.58}, "lowest_empty_level": {"over_the_film's_valence_edge_eV": 1.49, "share_on_the_guest": 0.71}}, "cell 2": {"charge_correction_in_that_eV": 0.66, "film's_bonds_changed": {"broken": {"Hf–O": 1, "La–O": 10}, "made": {"Hf–O": 3, "La–O": 8}}, "neighbours_Å": "O 1.80, O 1.85, O 1.92, O 2.02", "guest's_Bader_charge_e": 1.53, "cell's_moment_μB": 4.0, "guest's_Hirshfeld_moment_μB": 2.91, "highest_filled_level": {"over_the_film's_valence_edge_eV": -0.5, "share_on_the_guest": 0.52}, "lowest_empty_level": {"over_the_film's_valence_edge_eV": 0.88, "share_on_the_guest": 0.72}}}}}, "doubts": ["Some of these results are doubtful; see the notes after them."], "notes_on_the_results": {"doubts": ["At charge −1 in cell 1, the state in HSE06 and DD-PBE0 has opposite spins on different atoms, but the structure was found without spin.", "At charge 0 in cell 2, the film ends 0.08 eV lower in r²SCAN once the guest is taken out again, and that gain isn't counted.", "At charge +2 in cell 2, the film ends 0.08 eV lower in r²SCAN once the guest is taken out again, and that gain isn't counted.", "At charge +3 in cell 2, the film ends 0.08 eV lower in r²SCAN once the guest is taken out again, and that gain isn't counted."]}, "run_times": ["the guest's starting places, by geometry alone, 2 runs: 9 to 10 s each on 4 vCPUs (Intel Xeon).", "relaxations with a learned potential, and not DFT, 20 runs (111 atoms): 6 to 23 s each on one shared H100.", "relaxations at each charge, in r²SCAN at the searches' cutoff, in our DFT code, 2 runs (111 atoms): 422 to 545 s each on one H100.", "relaxations at each charge, in r²SCAN at the searches' cutoff, in our DFT code, 11 runs (111 atoms): 1,270 to 3,415 s each on 4 vCPUs (AMD EPYC, AMD EPYC 9755).", "single points in r²SCAN, then r²SCAN+rVV10, then PBEsol, with the search for lower states, in our DFT code, 12 runs (110 to 111 atoms): 383 to 1,239 s each on 8 vCPUs (AMD EPYC 9755, Intel Xeon, Intel Xeon Platinum 8375C).", "single points in HSE06, then DD-PBE0, with the search for lower states, in our DFT code, 12 runs (110 to 111 atoms): 18 to 103 s each on one H100.", "relaxations of the film with the guest taken out, in r²SCAN at the searches' cutoff, in our DFT code, 3 runs (110 atoms): 433 to 1,045 s each on 4 vCPUs (AMD EPYC 9755).", "single points in r²SCAN, with the search for lower states, in our DFT code, 3 runs (110 atoms): 221 to 425 s each on 8 vCPUs (AMD EPYC 9755).", "the free atom in r²SCAN, in our DFT code (1 atoms): 367 s on 8 vCPUs (AMD EPYC).", "the free atom in r²SCAN+rVV10, in our DFT code (1 atoms): 169 s on 8 vCPUs (AMD EPYC).", "the free atom in PBEsol, in our DFT code (1 atoms): 37 s on 8 vCPUs (AMD EPYC).", "the free atom in HSE06, in our DFT code (1 atoms): 197 s on 8 vCPUs (AMD EPYC).", "the free atom in DD-PBE0, in our DFT code (1 atoms): 195 s on 8 vCPUs (AMD EPYC).", "the guest's own crystal, relaxed in r²SCAN, in our DFT code (2 atoms): 24 s on 8 vCPUs (AMD EPYC).", "the guest's own crystal, relaxed in r²SCAN+rVV10, in our DFT code (2 atoms): 17 s on 8 vCPUs (AMD EPYC).", "the guest's own crystal, relaxed in PBEsol, in our DFT code (2 atoms): 10 s on 8 vCPUs (AMD EPYC)."]}